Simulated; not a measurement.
{"formula": "LaZn11Ga", "space_group": "C2/m", "property": "orbital make-up of the electronic states", "method": {"name": "r²SCAN, with Löwdin's projections of the states", "program": "our DFT code", "known_error": "In our tests on 61 crystals, our DFT code and VASP agreed within 0.05 eV on a centre and 1 point on a share nine times in ten, but another choice of orbitals often changes a share by 10 to 60% of itself, and typically moves a centre by 0.1 eV, or by 0.3 for an early metal's d and 0.7 for a metal's p."}, "notes": ["Our DFT code projects the states on free atoms' orbitals, made orthogonal by Löwdin's method, and our own script averages over energy, so counts and shares are approximate.", "A shell's centre is the mean energy of the middle 80% of its filled states, over all its element's atoms, and its marks are the means around their 10% and 90% points. Its count includes its share of the bonds, so a formally empty shell has one too.", "In our tests against measurement (in arXiv:1505.05245 and arXiv:2007.11150), r²SCAN put the d states of Zn and Cd 1.6 to 3.2 eV too high.", "Energies are from the Fermi level, and states are counted down to −12 eV, or −17 for La 5d, Zn 3d, Ga 4s and Ga 4p. A shell may have gaps between its marks, so its centre is a mean and needn't be a level. Weight in a distant band can pull a mark far out, and the centre too.", "Densities of states are of both spins, and are converged to about 5%, except beside narrow peaks and in dips. Those at the Fermi level are averaged over about 0.1 eV, so beside a steep edge they take in its tail.", "The d shell of La is wide enough to take in part of the neighbours' states, so its weight in the filled states and at the Fermi level can be too high.", "The f shell of La is empty in the free atom, so its count is mixed in from other states, and its weight in the filled states and at the Fermi level depends much on the projection."], "caution": "Some of these results are doubtful; see the notes after them.", "values": {"filled_shells": {"La 5d": {"electrons_per_atom": 3.4, "centre_eV": -2.37, "lower_mark_eV": -7.0, "upper_mark_eV": -0.6}, "La 4f": {"electrons_per_atom": 0.2, "centre_eV": -1.82, "lower_mark_eV": -6.4, "upper_mark_eV": -0.2}, "Zn 3d": {"electrons_per_atom": 10.0, "centre_eV": -7.86, "lower_mark_eV": -8.5, "upper_mark_eV": -7.3}, "Ga 4s": {"electrons_per_atom": 1.5, "centre_eV": -7.21, "lower_mark_eV": -10.2, "upper_mark_eV": -2.4}, "Ga 4p": {"electrons_per_atom": 3.4, "centre_eV": -3.97, "lower_mark_eV": -8.2, "upper_mark_eV": -1.0}}, "states_at_the_fermi_level_per_eV_per_atom": 0.23, "mean_states_per_eV_per_atom_in_ranges_from_the_fermi_level": {"−1.5 to 0 eV": 0.29, "−0.3 to 0 eV": 0.21, "0 to 0.3 eV": 0.25, "0 to 1.5 eV": 0.29}, "shares_at_the_fermi_level_percent": {"La 5d": 19, "Ga 4p": 9, "La 4f": 4, "Zn 3d": 2, "Ga 4s": 2, "the rest": 64}, "states_at_the_fermi_level_per_eV_per_atom_of_its_element": {"La 5d": 0.57, "La 4f": 0.11, "Zn 3d": 0.007, "Ga 4s": 0.059, "Ga 4p": 0.28}}, "structure": {"cell": {"a": 5.228, "b": 12.605, "c": 6.795, "beta": 112.53}, "sites": [["La", "2a", 0, 0, 0], ["Zn", "2d", 0, 0.5, 0.5], ["Zn", "4e", 0.25, 0.25, 0], ["Zn", "8j", 0.1091, 0.3867, 0.223], ["Zn", "8j", 0.1913, 0.1801, 0.3563], ["Ga", "2c", 0, 0, 0.5]], "relaxed_in": "r²SCAN", "starting_structure": "a calculated one from the Alexandria database"}, "ground_state": {"method": "r²SCAN", "program": "our DFT code", "energy_above_hull_meV_per_atom": 57, "magnetic_order": "none"}, "notes_on_the_results": {"notes": ["Within 1.5 eV of the Fermi level the density of states, per eV and atom and averaged over about 0.1 eV, is highest (0.42) at the upper end of that range. Within 1.5 eV of the Fermi level it is lowest (0.19) at −0.25 eV.", "The rest of the states lies in shells that aren't named, such as most elements' outer s, or in no orbital, as between the atoms. At the Fermi level it is so large that the named shells are a poor description. Most metals' empty p shells aren't projected on, so their neighbours' counts and shares take in part of that weight."]}, "run_times": {"this_property": ["Our DFT code, r²SCAN single point with density of states (13 atoms, 384 k-points, 2,475-point k-mesh for the density of states): 91 s on 16 vCPUs (AMD EPYC)."]}}